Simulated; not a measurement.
{"material": "amorphous Al₃₁Bi₁₇Ge₁₁Te₄₁ oxide", "family": "optical oxide films and glasses", "design": {"base": "Te", "second": "Al", "second_percent": 31, "third": "Bi", "third_percent": 17, "fourth": "Ge", "fourth_percent": 11}, "nominal_atomic_percent": {"Al": 11.23, "Bi": 6.16, "Ge": 3.99, "O": 63.77, "Te": 14.86}, "method": "The learned potential PET-MAD-S 1.6 cooled 6 melts of about 101 atoms (starting temperature 3100 to 3800 K) at 68 to 83 K/ps, with its pressure corrected to DFT's, to 45% of their starting temperature, and then to 300 K in a few ps. r²SCAN+rVV10 then relaxed each glass's atoms and volume at 0 K. Springs kept the hot anions from pairing. So fast a quench leaves more disorder than a real glass has, and the composition may really crystallise or unmix. VASP then calculated the cells in r²SCAN+rVV10 at one k-point, without spin. A cell counts as relaxed if no force is over 0.15 eV/Å. A learned potential proposes how the ions follow a strain or a field, and directions in which it slides are pinned. That can leave one cell's modulus a fifth too high. The moduli are Voigt's averages, an upper bound. Neighbours are counted within 1.32 times the cation's usual distance to its three nearest anions, and their means are over the cations. The mean bond length averages each kind of bond's median. The formation energy is from the elements' crystals and molecules, whose runs had their own cutoff and k-meshes, with no correction. The electrons' responses are plain r²SCAN's. ε∞ and the Born charges are from our DFT code, by perturbation theory on a 3×3×3 mesh, and the ions' part of κ from its r²SCAN+rVV10 forces at one k-point. For the charges and the ions' part, our DFT code first relaxed each cell's atoms and volume again, in r²SCAN+rVV10. ε∞, the other values and any relaxed structure shown are of the cells as VASP had relaxed them. The spectrum is VASP's, of independent electrons on a 2×2×2 mesh, with the empty bands raised by HSE06's shift. Tauc's line is fitted where α is 30,000 to 200,000 per cm, and no gap is given where it ends well below the cells' lowest transitions. The index is at 633 nm, from our DFT code's ε∞, with that spectrum's dispersion.", "check_against_measurements": {"summary": "Against measurements on dense films and bulk glasses of oxides and oxynitrides, this method's mean error, and its root-mean-square error in a change, were: density 1% low and 5% (45 cases); Young's modulus 18% low and 21% (29 cases); index 1% high and 3% (34 cases); dielectric constant κ 3% low and 37% (76 cases); Tauc gap 13% low and 23% (31 cases, and 1 with no value). Over amorphous materials of all sorts, they were 1% high and 2% for 50 bond lengths, and 1% high and 13% for 53 coordination numbers. No formation energy or thermal conductivity was compared. Those cases had ε∞, the Born charges and the forces from VASP, so the index and κ with our DFT code's haven't been compared with measurements.", "properties": {"density": {"bar": "met", "least_change_taken_as_resolved": "12%"}, "Young's modulus": {"bar": "missed, with an error in a change of 21% (23% among films), against a bar of 11% and 64% for predicting no change", "least_change_taken_as_resolved": "26%"}, "refractive index": {"bar": "missed, with an error in a change of 4.1% among films, against a bar of 3.5% and 19% for predicting no change", "least_change_taken_as_resolved": "7%"}, "dielectric constant κ": {"bar": "missed, with an error in a change of 37% (45% among films), against a bar of 15% and 90% for predicting no change", "least_change_taken_as_resolved": "57%"}, "Tauc gap": {"bar": "missed, with an error in a change of 23%, against a bar of 9% and 39% for predicting no change", "least_change_taken_as_resolved": "26%"}, "mean bond length": {"bar": "missed, with an error in a change of 2.7% among films, against a bar of 2% and 22% for predicting no change", "least_change_taken_as_resolved": "4%"}, "mean coordination number": {"bar": "missed, with an error in a change of 13% (15% among films), against a bar of 10% and 69% for predicting no change", "least_change_taken_as_resolved": "17%"}}}, "density_g_per_cm3": {"mean": 5.331, "standard_error": 0.089, "cells": 6}, "youngs_modulus_gpa": {"mean": 54.942, "standard_error": 2.254, "cells": 6}, "refractive_index": {"mean": 1.99, "standard_error": 0.017, "cells": 4}, "static_dielectric_constant": {"mean": 14.334, "standard_error": 0.312, "cells": 4}, "tauc_gap_ev": {"mean": 4.032, "standard_error": 0.062, "cells": 4}, "mean_coordination": {"mean": 4.386, "standard_error": 0.06, "cells": 6}, "mean_bond_length_angstrom": {"mean": 1.965, "standard_error": 0.012, "cells": 6}, "formation_energy_ev_per_atom": {"mean": -1.81, "standard_error": 0.013, "cells": 6}, "reuss_lower_bound_on_youngs_modulus_gpa": 47.445, "neighbours": {"Al": {"O": {"number": 4.441, "median_distance_angstrom": 1.789}}, "Bi": {"O": {"number": 5.921, "median_distance_angstrom": 2.358}}, "Ge": {"O": {"number": 4.375, "median_distance_angstrom": 1.777}}, "O": {"Al": {"number": 0.78, "median_distance_angstrom": 1.789}, "Bi": {"number": 0.581, "median_distance_angstrom": 2.358}, "Ge": {"number": 0.271, "median_distance_angstrom": 1.777}, "Te": {"number": 0.86, "median_distance_angstrom": 1.918}}, "Te": {"O": {"number": 3.7, "median_distance_angstrom": 1.918}}}, "spectrum": {"note": "Near and below the gap it includes the defect states that so fast a quench leaves.", "photon_energy_ev": [3.0, 3.5, 4.0, 4.5, 5.0, 5.5, 6.0, 6.5, 7.0], "epsilon_2": [0.0, 0.0, 0.036, 0.434, 1.634, 2.665, 3.712, 4.317, 4.569]}, "notes_on_the_results": {"remarks": ["HSE06's highest filled and lowest empty levels at Γ, which may be a defect's, lie 4.09, 4.19, 3.94, 3.76 eV apart in the cells. It puts the six levels on each side of the gap 0.89 eV further apart, on average, than r²SCAN does.", "Tauc's line is fitted to the cells' mean r²SCAN spectrum of independent electrons, raised by that much, where α is 30,000 to 200,000 cm⁻¹. α first reaches 10,000 cm⁻¹ at 4.15 eV and 100,000 cm⁻¹ at 4.80 eV.", "The cells' own indices are 1.943, 2.023, 1.997, 1.997, and those cells' mean density is 5.245 g/cm³."]}, "run_times": ["r²SCAN response to a field in our DFT code, 8 runs (97 to 102 atoms): 30 to 36 s each on one H100.", "r²SCAN+rVV10 relaxation in our DFT code, 4 runs (97 to 102 atoms): 63 to 235 s each on 8 vCPUs (AMD EPYC, Intel Xeon).", "r²SCAN+rVV10 force constants in our DFT code, along moves proposed by the learned potential PET-MAD-S 1.6, 4 runs (97 to 102 atoms): 230 to 443 s each on 8 vCPUs (AMD EPYC, Intel Xeon)."]}